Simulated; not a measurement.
{"formula": "ScNiRhIr", "space_group": "Pmmm", "property": "relaxed structure and formation energy", "method": {"name": "r²SCAN", "program": "dft", "known_error": "On alloys and other crystals with few anions or none in our tests, it missed measured formation enthalpies by 0.05 eV per atom and volumes by 1.5% on average. Its competing phases and elements may have used any of our builds. Put on one zero, their energies agreed within 0.13 meV per atom in nine of ten, but about one magnetic run in fifty ended in another state."}, "notes": ["A learned potential took the relaxation's first steps, and DFT finished it. No distortion of lower symmetry was looked for, except any that an order of spins or orbitals brings, so the crystal may be unstable against one.", "The values with spin–orbit coupling rest on a further run, with no atom moved. All the others leave it out.", "The hull is built from a list of measured and predicted phases of these elements, in the same method. Most of those were relaxed by a learned potential and then loosely by DFT, which in a few left the potential's cell as it was.", "In our tests the cohesive energies of 22 transition metals missed by 0.4 eV per atom on average, and a compound carries its elements' errors in proportion.", "The states at the Fermi level are averaged over about 0.1 eV.", "The formation energy is relative to hcp Sc (ferromagnetic in r²SCAN, unlike the real metal; the moments lower that metal by about 40 meV per Sc atom), ferromagnetic fcc Ni, fcc Rh and fcc Ir.", "Our list of phases has no other structure of this formula, so none was compared."], "values": {"formation_energy_eV_per_atom": -0.555, "energy_above_hull_meV_per_atom": 61, "cohesive_energy_eV_per_atom": 5.87, "band_gap_eV": 0.0, "states_at_fermi_level_per_eV_per_atom": 0.91, "unenhanced_sommerfeld_coefficient_mJ_per_K2_per_mol_of_atoms": 2.15, "density_g_per_cm3": 11.73, "volume_Å3_per_atom": 14.11, "magnetic_order": "none", "formation_energy_with_spin_orbit_eV_per_atom": -0.553, "band_gap_with_spin_orbit_eV": 0.0, "states_at_fermi_level_with_spin_orbit_per_eV_per_atom": 0.9, "dimensions_of_bonding": 3, "is_polar": false, "nearest_neighbours_Å": {"Ni–Ir": 2.68, "Sc–Rh": 2.68}, "neighbours": {"Sc": "4 Rh at 2.68 Å, 4 Ir at 2.70 Å and 4 Ni at 2.76 Å [cuboctahedron]", "Ni": "4 Ir at 2.68 Å, 4 Rh at 2.70 Å and 4 Sc at 2.76 Å [cuboctahedron]", "Rh": "4 Sc at 2.68 Å, 4 Ni at 2.70 Å and 4 Ir at 2.76 Å [cuboctahedron]", "Ir": "4 Ni at 2.68 Å, 4 Sc at 2.70 Å and 4 Rh at 2.76 Å [cuboctahedron]"}, "shortest_distances_of_other_pairs_Å": {"Sc–Sc": 3.72, "Ni–Ni": 3.72, "Rh–Rh": 3.72, "Ir–Ir": 3.72}, "lowest_mixture_of_other_formulas": [{"formula": "ScIr2", "space_group": "P6_3/mmc", "share_of_atoms": 0.321, "formation_energy_eV_per_atom": -0.848, "structure_is_from": "OQMD"}, {"formula": "ScRh3", "space_group": "Pm-3m", "share_of_atoms": 0.286, "formation_energy_eV_per_atom": -0.646, "structure_is_from": "the Materials Project"}, {"formula": "Ni", "share_of_atoms": 0.25}, {"formula": "Sc2RhIr", "space_group": "Fm-3m", "share_of_atoms": 0.143, "formation_energy_eV_per_atom": -1.112, "structure_is_from": "the Materials Project"}], "energy_above_that_mixture_meV_per_atom": 61}, "structure": {"cell": {"a": 3.716, "b": 3.875, "c": 3.921}, "sites": [["Sc", "1a", 0, 0, 0], ["Ni", "1g", 0, 0.5, 0.5], ["Rh", "1f", 0.5, 0.5, 0], ["Ir", "1d", 0.5, 0, 0.5]], "relaxed_in": "r²SCAN", "before_relaxation": {"source": "a calculated one from the Alexandria database", "space_group": "Pmmm", "cell": {"a": 3.755, "b": 3.91, "c": 3.961}, "sites": [["Sc", "1a", 0, 0, 0], ["Ni", "1g", 0, 0.5, 0.5], ["Rh", "1f", 0.5, 0.5, 0], ["Ir", "1d", 0.5, 0, 0.5]]}}, "notes_on_the_results": {"notes": ["The ScIr₂ in the mixture lies 37 meV per atom below a measured form, which is in space group Fd-3m (COD 2310175).", "No lower state came from starting with parallel or opposed spins."]}, "run_times": {"relaxation_and_ground_state": ["The learned potential PET-OMat, first guess at the structure, which DFT may not use (4 atoms): 13 s on 4 vCPUs (AMD EPYC).", "r²SCAN single point, 21 runs: from 5 s (4 atoms, 588 k-points, light settings) to 22 s (8 atoms, 320 k-points, spin-polarised, light settings) on 4 vCPUs (AMD EPYC), summing to 4.2 min.", "r²SCAN relaxation (4 atoms, 640 k-points, 5 steps): 15 s on 4 vCPUs (AMD EPYC).", "r²SCAN relaxation (4 atoms, 3,718 k-points, 4 steps): 18 s on 16 vCPUs (AMD EPYC).", "r²SCAN single point with band energies (4 atoms, 784 k-points, bands at 559 k-points): 14 s on 4 vCPUs (AMD EPYC).", "r²SCAN single point with density of states (4 atoms, 2,662 k-points): 31 s on 4 vCPUs (AMD EPYC).", "r²SCAN+SOC single point with density of states (4 atoms, 2,662 k-points): 23 s on 16 vCPUs (AMD EPYC).", "Together these used 33 vCPU-minutes."]}}